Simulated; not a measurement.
{"formula": "In2Te5", "space_group": "C2/m", "property": "effective masses", "method": {"name": "r²SCAN+rVV10 without spin–orbit coupling or phonons, as the bare bands' conductivity masses, averaged over each edge's carriers at 300 K", "program": "The DFT code and BoltzTraP2 26.3.1", "known_error": "In our tests against HSE06 with spin–orbit coupling, r²SCAN's mean masses were 8% off for the electrons of 12 semiconductors and 13% off for the holes of nine, which were mostly too light."}, "notes": ["A carrier's mass is the harmonic mean over directions.", "The distance to the next band is the least at one k-point, among the states within 0.1 eV of the edge.", "Spin–orbit coupling on its heavy atoms can change the masses markedly.", "Coordinates of k are in the reciprocal axes of the conventional cell.", "The remaining notes are on the crystal's structure and ground state.", "Without spin–orbit coupling, a narrow gap in r²SCAN+rVV10 of a compound of Sb, Te, Hg or Tl can be too wide as well as too narrow."], "values": {"electron_mass_mₑ": 0.35, "electron_masses_by_direction_mₑ": {"at 13° from the normal to the bc plane": 0.2, "along b": 0.45, "at 13° from c": 0.74}, "electron_mass_within_layers_mₑ": 0.44, "electron_density_of_states_mass_mₑ": 0.37, "effective_density_of_conduction_states_at_300_K_per_cm3": 5.7e+18, "conduction_bottom_at": "zone-boundary point k = (1, 0, −0.5)", "distance_to_the_next_conduction_band_eV": 0.32, "hole_mass_mₑ": 0.41, "hole_masses_by_direction_mₑ": {"along b": 0.21, "at 24° from c": 0.49, "at 24° from the normal to the bc plane": 1.8}, "hole_mass_within_layers_mₑ": 0.36, "hole_density_of_states_mass_mₑ": 1.3, "effective_density_of_valence_states_at_300_K_per_cm3": 3.5e+19, "valence_top_at": "near k = (0.07, 0.2, 0.05)", "distance_to_the_next_valence_band_eV": 0.21}, "structure": {"cell": {"a": 13.619, "b": 4.325, "c": 9.984, "beta": 124.38}, "sites": [["In", "4i", 0.3837, 0, 0.6017], ["Te", "2a", 0, 0, 0], ["Te", "4i", 0.1795, 0, 0.6185], ["Te", "4i", 0.3996, 0, 0.1051]], "relaxed_in": "r²SCAN+rVV10", "starting_structure": "a calculated one from the Alexandria database"}, "ground_state": {"method": "r²SCAN+rVV10", "program": "dft", "energy_above_hull_meV_per_atom": 0, "magnetic_order": "none"}, "run_times": {"this_property": ["r²SCAN+rVV10 single point with band energies, 5 runs (7 atoms, 108 k-points): from 8 s (bands at 69 k-points) to 12 s (bands at 248 k-points) on 16 vCPUs, summing to 47 s.", "r²SCAN+rVV10 single point with band energies, 2 runs (7 atoms, 108 k-points): 11 s (bands at 1 k-point) and 14 s (bands at 32 k-points) on 4 vCPUs (AMD EPYC).", "BoltzTraP2, band interpolation and Boltzmann transport (7 atoms, 5 bands, 591 irreducible k-points): 25 s on 4 vCPUs (Intel Xeon).", "Together these used 16 vCPU-minutes."]}}